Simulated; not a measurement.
{"formula": "MgPt5As", "space_group": "P4/mmm", "property": "electron–phonon coupling and superconductivity", "method": {"name": "Harmonic phonons and their coupling to the electrons by linear response in r²SCAN, without spin–orbit coupling, and then the isotropic Eliashberg equations, with an assumed μ* of 0.13, the conventional value (arXiv:cond-mat/9604124), which we take at the phonons' root mean square energy", "program": "dft", "known_error": "In our tests on 39 superconductors it gave 0.3 to 5.5 times the measured transition temperature, and typically 1.3 times, on 20 its λ was typically 1.5 times the value inferred from experiment, and a few metals that hardly superconduct, or don't, got transitions of up to 12 K."}, "notes": ["The mesh of phonons stands for a supercell 12 Å wide. The electrons' smearing of 0.4 eV, with which the phonons were calculated, can hide a weak charge-density wave. For the sums over the Fermi surface, the phonons and their coupling were interpolated onto a much denser mesh.", "Spin–orbit coupling is left out, which may matter with Pt.", "A transition temperature of zero means that none was found down to 0.1 K."], "caution": "Some of these results are doubtful; see the notes after them.", "structure": {"cell": {"a": 3.948, "c": 7.126}, "sites": [["Mg", "1a", 0, 0, 0], ["Pt", "1c", 0.5, 0.5, 0], ["Pt", "4i", 0, 0.5, 0.2793], ["As", "1d", 0.5, 0.5, 0.5]], "relaxed_in": "r²SCAN", "starting_structure": "a calculated one from the Materials Project"}, "values": {"electron_phonon_coupling_lambda": 0.24, "lambda_by_the_element_that_moves": {"Mg": 0.01, "Pt": 0.21, "As": 0.02}, "three_lowest_branches_share_of_lambda_percent": 29, "most_strongly_coupled_share_of_the_zone_that_gives_half_of_lambda_percent": 44, "superconducting_temperature_K": 0.0, "superconducting_temperature_at_other_mu_star_K": {"0.10": 0, "0.16": 0}, "superconducting_temperature_anisotropic_K": 0.0, "sommerfeld_coefficient_with_phonon_enhancement_mJ_per_K2_per_mol_of_formula_units": 7.9, "states_of_both_spins_at_fermi_level_per_eV_per_atom": 0.39, "plasma_energy_eV": 4.3, "root_mean_square_fermi_speed_1e6_m_per_s": 0.54, "coupling_weighted_logarithmic_mean_phonon_energy_meV": 12, "coupling_weighted_root_mean_square_phonon_energy_meV": 14, "lambda_times_mean_square_phonon_energy_meV2": 47, "phonon_energy_below_which_half_of_lambda_lies_meV": 12, "highest_phonon_energy_meV": 35}, "ground_state": {"method": "r²SCAN", "program": "dft", "energy_above_hull_meV_per_atom": 0, "magnetic_order": "none"}, "notes_on_the_results": {"notes": ["With an eighth of the points on the mesh for the Fermi surface, λ comes out within 1%. The full mesh's density of states is within 3% of the converged one. The phonons' own mesh wasn't refined. At q = (0.5, 0, 0), q = (0.5, 0, 0.5), q = (0.5, 0.5, 0) and q = (0.5, 0.5, 0.5) in the reciprocal axes of the cell that is given, where a distortion would double the primitive cell, the phonons are merely interpolated, so an instability there could be missed."]}, "run_times": {"this_property": ["r²SCAN single point, 2 runs (7 atoms): 7 s (96 k-points) and 12 s (810 k-points) on 4 vCPUs (AMD EPYC).", "r²SCAN relaxation (7 atoms, 384 k-points, 2 steps): 11 s on 4 vCPUs (AMD EPYC).", "r²SCAN DFPT electron–phonon coupling with its ground state, Boltzmann resistivity and Eliashberg equations (7 atoms, 486 k-points, 18-point q-mesh, 9,216-point fine k- and q-mesh): 38 min on 60 vCPUs (Intel Xeon).", "Together these used 38 vCPU-hours."]}}